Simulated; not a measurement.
{"formula": "Ba3P2Se8", "space_group": "P2_1/c", "property": "point defect", "of": {"defect": "Br on Se's site", "site": ["Se", "4e", 0.1248, 0.5472, 0.1537]}, "method": {"name": "HSE06 supercell at one k-point, with the atoms held where r²SCAN+rVV10 left them after a search in PBEsol, and corrected for its size", "program": "VASP 6.6.1, with our DFT code for the band gap and the permittivities, and pydefect 0.10.1 for the correction"}, "notes": ["Only the nearest neighbours are listed, so longer bonds may be left out.", "The remaining notes are on the crystal's structure and ground state.", "The gap in r²SCAN+rVV10 is typically 20 to 30% too narrow, by our tests."], "caution": "The crystal's structure or ground state is in some doubt; see the notes after the results.", "values": {"host_band_gap_eV": 2.04, "stable_charges": [1, -1], "further_charges_may_be_stable": true, "transition_levels": [{"charges": "+1/-1", "above_valence_band_eV": 1.18, "below_conduction_band_eV": 0.85}]}, "structure": {"cell": {"a": 18.019, "b": 6.888, "c": 12.241, "beta": 89.69}, "sites": [["Ba", "4e", 0.0783, 0.0083, 0.1478], ["Ba", "4e", 0.2545, 0.0682, 0.4719], ["Ba", "4e", 0.4231, 0.516, 0.3271], ["P", "4e", 0.1389, 0.5459, 0.3326], ["P", "4e", 0.3619, 0.0206, 0.1673], ["Se", "4e", 0.0695, 0.716, 0.8975], ["Se", "4e", 0.0908, 0.2309, 0.8927], ["Se", "4e", 0.1248, 0.5472, 0.1537], ["Se", "4e", 0.2486, 0.5856, 0.409], ["Se", "4e", 0.2513, 0.1429, 0.2005], ["Se", "4e", 0.3781, 0.7345, 0.0913], ["Se", "4e", 0.4199, 0.0098, 0.326], ["Se", "4e", 0.421, 0.2345, 0.0646]], "relaxed_in": "r²SCAN+rVV10", "starting_structure": "a calculated one from the Materials Project"}, "ground_state": {"method": "r²SCAN+rVV10", "program": "our DFT code", "energy_above_hull_meV_per_atom": 7, "magnetic_order": "none"}, "notes_on_the_results": {"notes": ["Charges from +1 to −1 were calculated, in a supercell of 104 atoms whose images lie 13.8 Å apart. There, at one mean-value k-point, away from Γ, VASP relaxed 13 defect structures with PBEsol, and then, with r²SCAN+rVV10, the best at each charge that the defect held. A relaxation stops, often at its first step in the second functional, once it is predicted to gain under 4 meV more in the first or 8 meV in the second, and that gain is counted. One that runs out of steps may have up to 50 meV left. The size correction (after Kumagai and Oba) uses a static permittivity of 11.2 to 13.6 by axis. Of three sites it is on the one that is lowest at a charge of +1, by 0.08 and 0.29 eV in PBEsol. Its other charges were started only there, and on another site its levels may differ. Of the eight sites that Se has, only three were calculated.", "VASP then ran HSE06 on three of the defect's structures and on the perfect cell, with the atoms held. Those are the states that were stable in r²SCAN or might become so, and the hybrid hasn't tested any other charge. The valence-band top is the perfect cell's highest level, moved by r²SCAN's step from its k-point to the true top, and the gap of 2.0 eV is HSE06's by our DFT code.", "As the Fermi level rises through the gap, the defect's charge goes from +1 to −1. (+1/−1) lies 1.18 eV above the valence-band top and 0.85 eV below the conduction-band bottom. It takes more than one electron at once, but there the charge 0 lies 0.01 eV higher, so near that a negative U isn't shown.", "Counting from the valence-band top, the study from r²SCAN+rVV10's energies, in the same gap, has (+1/0) at 1.08 eV; (0/−1) at 1.19 eV.", "At a charge of +1, it has 1 P at 2.40 Å and 2 Ba at 3.34 Å, where Se had 1 P at 2.21 Å and 2 Ba at 3.29 to 3.32 Å. At a charge of −1, it has 1 P at 3.07 Å, 4 Ba at 3.25 to 3.86 Å and 5 Se at 3.34 to 3.69 Å, where Se had 1 P at 2.21 Å, 2 Ba at 3.29 to 3.32 Å and 2 Se at 3.49 to 3.55 Å, and lies 1.0 Å off the site.", "The remaining notes are on the crystal's structure and ground state.", "Learned potentials relaxed some other structures of this formula and put them higher, and DFT didn't calculate them, so one may still be lower."], "on_the_method": {"known_error": "Twenty donors' levels were 0.13 eV from measured ones on average, but the eight deeper than 0.1 eV were 0.3 off and the worst 1.2."}}, "run_times": {"this_property": ["Our DFT code, r²SCAN single point, 2 runs (52 atoms): 12 s (8 k-points) and 31 s (30 k-points) on 16 vCPUs (AMD EPYC).", "Our DFT code, r²SCAN single point with band energies, 3 runs (52 atoms): from 19 s (8 k-points, bands at 5 k-points) to 51 s (8 k-points, bands at 32 k-points) on 16 vCPUs (AMD EPYC), summing to 1.7 min.", "Our DFT code, HSE06 single point (52 atoms, 4 k-points): 7.3 min on 32 vCPUs (AMD EPYC).", "Our DFT code, r²SCAN DFPT Γ-point phonons, permittivity and Born charges with their ground state (52 atoms, 12 k-points, further k-points of its own for the field's response): 15 min on 16 vCPUs (AMD EPYC).", "pydefect, finite-size charge corrections, 14 runs: 2 to 4 s each on 4 vCPUs, summing to 32 s.", "Its runs, timed or not, include those on the perfect crystal, and the semilocal search for the defect's structures."]}}